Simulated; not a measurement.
{"what": "Decomposition of RuI3 in the gas", "formula": "RuI3", "about": "The first step by which one uncharged molecule falls into two, in the gas, which competes with atomic layer deposition. Routes of several steps, chains of radicals, reactions between molecules and those on surfaces weren't searched, and any of them can be far faster. The molecule is a precursor, a co-reactant or a possible by-product of a cycle that deposits a conductor, and may never have been made. Formulas show which atoms are joined, and no multiple bonds.", "method": {"program": "The DFT code, in Gaussian basis sets, with all electrons and scalar relativity (X2C), but for the values that are marked as in plane waves.", "search": "The learned potential OrbMol-v2 searched each species' shapes, conformers and spins. It also ranked the breaking of every bond outside a ring, and the usual eliminations, in which an atom or group moves through a ring of up to six to another that then leaves. It sought the saddles of up to six with low products. DFT followed the loss of each ligand from a metal, and what the potential found likeliest of the rest. Retro-ene steps, those that break two bonds of a ring, and most within one alkyl group weren't searched.", "structures": "The lowest few forms of each low spin, and the saddles, were relaxed in PBE0-D3(BJ), which also gave the harmonic vibrations. That used x2c-TZVPPall on C and H, and the energies' basis on other atoms.", "energies": "Single points on those structures, each with a search for lower electronic states, in x2c-TZVPPall (quadruple zeta from K on) with added diffuse functions, and with no counterpoise correction. Open shells are unrestricted, and so is a singlet where that lowers it. Each species has the spin that is lowest in ωB97M-V, which is the main method, and a saddle has the molecule's. ωB97M(2) is a double hybrid, which can fail badly for a partly filled d shell.", "CCSD(T)": "On restricted Hartree–Fock orbitals, in x2c-TZVPPall, plus MP2's change on going to x2c-QZVPPall with added diffuse functions. Hf to Hg instead have cc-pwCVTZ-PP and cc-pwCVQZ-PP, with core potentials. The valence is correlated, with any shells just under it. It isn't extrapolated to a complete basis.", "plane_waves": "Four functionals that are used on metals' surfaces are shown for comparison, and enter no rate. They are PAW single points on the same structures and spins, with 10 Å or more between periodic images, and cutoffs centred on 510 or 570 eV. RPBE has no dispersion, and optB88-vdW is close kin to rev-vdW-DF2, so their agreement shows little.", "thermal_terms": "An ideal gas of rigid rotors with unscaled harmonic vibrations, in one conformer. The entropy of modes under about 100 cm⁻¹ is damped by Grimme's formula. All the methods share these terms, and the spin–orbit shift.", "charges_and_bond_orders": "Intrinsic charges come from the DFT code's own form of intrinsic atomic orbitals, and bond orders are Wiberg–Mayer indices in similar orbitals.", "rates": "A channel with a saddle has transition-state theory's rate, with no tunnelling. One without is a rough ceiling, as no path was calculated: the equilibrium constant, times the rate at which its products would rejoin at every collision of hard spheres 5 Å across. That ceiling and kT/h cap every channel. A barrier to rejoining, a change of spin or the need to line up can make the real rate lower by powers of ten. Each is then slowed to 100 Pa of N2 by Lindemann and Hinshelwood's formula, with strong collisions and harmonic states. They're forward rates alone, and an error of 10 kJ/mol changes one 8-fold at 300 °C. The shared entropies' error can be tenfold too, and isn't in the spread."}, "check_against_measurements": "On 30 measured transition metals' bond enthalpies (nearly all to F, Cl or methyl, and none of them to Zr or Hf), ωB97M-V is off by a mean of 18 kJ/mol (4.8%), and passes the marks that were set beforehand. Those had too few cases like this molecule's fastest channel to check it. Against 5 measured rates of silanes' and aluminium alkyls' eliminations at high pressure, the rates were off by a mean factor of 18.1 in ωB97M-V, 19.8 in PBE0-D3(BJ) and 86.0 in r²SCAN-D4. As free-energy barriers, in ωB97M-V, 8 differences between them of over 0.2 eV (0.68 on average) were 29% off, and 100% had the right sign. So ωB97M-V missed our pass mark (tenfold, with differences under 50% off and 85% right in sign). No transition metal's rate was checked, nor the slowing at low pressure.", "searched": {"starts_of_the_molecule": 66, "channels_ranked_by_the_learned_potential": 2, "saddles_sought": 0, "saddles_that_it_found": 0}, "doubts": ["Some of these results are doubtful; see the notes after them."], "channels": [{"reaction": "RuI3 → RuI2 + I", "how": "a ligand leaves the metal", "products_less_the_molecule": {"enthalpy_at_298_K_kJ_per_mol": {"ωB97M-V": 132.9, "PBE0-D3(BJ)": 164.8, "r²SCAN-D4": 192.5, "ωB97M(2)": 172.4, "CCSD(T)": 163.7}, "agreement": "They agree on its sign, and span 60 kJ/mol, or 45% of ωB97M-V's.", "the_same_in_plane_waves": {"rev-vdW-DF2": 218.5, "r²SCAN+rVV10": 198.0, "optB88-vdW": 214.7, "RPBE": 173.2}, "spin–orbit_shift_within_those_kJ_per_mol (self-consistent two-component PBE0's)": -27.2, "PBE0-D3(BJ)_entropy_at_298_K_and_1_bar_J_per_mol_K": 106}, "ceiling_on_the_forward_rate_at_300_°C": {"log10_per_s_in_100_Pa_of_N2": {"ωB97M-V": -0.2, "PBE0-D3(BJ)": -2.7, "r²SCAN-D4": -4.9, "ωB97M(2)": -3.3, "CCSD(T)": -2.6}, "in_ωB97M-V": {"at_high_pressure": {"log10_per_s": 3.2, "Arrhenius_energy_kJ_per_mol": 134, "log10_of_the_prefactor_per_s": 15.4}, "log10_of_the_share_of_10_Pa_of_this_reactant_that_this_step_alone_would_split_at_equilibrium": -1.2}}}], "these_channels_together": {"conditions": "10 Pa of the vapour in 100 Pa of N2. In ωB97M-V at 300 °C the fastest is RuI3 → RuI2 + I, which has only a ceiling. It's for single molecules, with no oligomer counted.", "fastest_of_them_at_300_°C": "the same in every method", "log10_of_the_ceiling_on_the_forward_rate_per_s": {"100 °C": {"ωB97M-V": -5.8, "PBE0-D3(BJ)": -9.9, "r²SCAN-D4": -13.4, "ωB97M(2)": -10.8, "CCSD(T)": -9.7}, "200 °C": {"ωB97M-V": -2.4, "PBE0-D3(BJ)": -5.5, "r²SCAN-D4": -8.2, "ωB97M(2)": -6.2, "CCSD(T)": -5.4}, "300 °C": {"ωB97M-V": -0.2, "PBE0-D3(BJ)": -2.7, "r²SCAN-D4": -4.9, "ωB97M(2)": -3.3, "CCSD(T)": -2.6}, "400 °C": {"ωB97M-V": 1.2, "PBE0-D3(BJ)": -0.8, "r²SCAN-D4": -2.6, "ωB97M(2)": -1.3, "CCSD(T)": -0.7}}, "spread_across_methods_in_powers_of_ten": {"100 °C": 7.6, "200 °C": 5.8, "300 °C": 4.7, "400 °C": 3.9}, "°C_at_which_the_ceiling_on_the_forward_rate_reaches_0.01_per_s": {"ωB97M-V": 215, "PBE0-D3(BJ)": 335, "r²SCAN-D4": 435, "ωB97M(2)": 360, "CCSD(T)": 330}, "°C_at_which_RuI3 → RuI2 + I_alone_would_split_1%_of_10_Pa_of_its_reactant_at_equilibrium": {"ωB97M-V": 235, "PBE0-D3(BJ)": 350, "r²SCAN-D4": 455, "ωB97M(2)": 380, "CCSD(T)": 350}}, "species": [{"species": "RuI3", "spin_in_ωB97M-V": "quartet", "spins_relaxed_in_DFT": ["doublet", "quartet", "sextet"], "other_low_spins'_electronic_energies_over_it_kJ_per_mol": {"sextet": {"ωB97M-V": 27.8, "PBE0-D3(BJ)": 16.5, "r²SCAN-D4": 16.8, "ωB97M(2)": 31.2}, "doublet": {"ωB97M-V": 33.6, "PBE0-D3(BJ)": 40.6, "r²SCAN-D4": 44.0, "ωB97M(2)": 28.8}}, "in_PBE0-D3(BJ)": {"ligands": [{"ligand": "I", "count": 2, "distances_Å": {"Ru–I": [2.523]}, "summed_bond_order": 0.92, "intrinsic_charge_e": -0.25}, {"ligand": "I", "count": 1, "distances_Å": {"Ru–I": [2.487]}, "summed_bond_order": 1.11, "intrinsic_charge_e": -0.09}], "centre's_charge_e": {"intrinsic": 0.58, "Bader": 0.64}, "dipole_moment_D": 0.17, "highest_filled_level_eV": -7.24, "orbital_gap_eV": 2.67, "zero_point_energy_kJ_per_mol": 5.0, "entropy_at_298_K_J_per_mol_K": 402, "atoms_Å": "Ru 0.000 0.000 0.000; I 1.219 0.947 1.996; I -2.200 -0.403 -1.169; I 1.750 -0.968 -1.478"}}, {"species": "RuI2", "spin_in_ωB97M-V": "quintet", "spins_relaxed_in_DFT": ["singlet", "triplet", "quintet"], "other_low_spins'_electronic_energies_over_it_kJ_per_mol": {"broken-symmetry triplet": {"ωB97M-V": 78.9, "PBE0-D3(BJ)": 73.4, "r²SCAN-D4": 65.9, "ωB97M(2)": 84.1}}, "in_PBE0-D3(BJ)": {"ligands": [{"ligand": "I", "count": 2, "distances_Å": {"Ru–I": [2.556]}, "summed_bond_order": 0.89, "intrinsic_charge_e": -0.37}], "centre's_charge_e": {"intrinsic": 0.75, "Bader": 0.74}, "atoms_Å": "Ru 0.000 0.000 0.000; I 1.824 0.686 1.653; I -1.825 -0.687 -1.652"}}, {"species": "I", "spin_in_ωB97M-V": "doublet"}], "relaxed_again_in_plane_waves": {"method": "From the same search, relaxed in rev-vdW-DF2 with the spin held, and with vibrations by finite differences. Its entropy is harmonic, at 1 bar, with softer modes raised to 50 cm⁻¹.", "species": [{"species": "RuI3", "in_rev-vdW-DF2": {"spin": "quartet", "entropy_at_298_K_J_per_mol_K": 416, "wavenumbers_cm⁻¹_(imaginary_as_negative)": "34 50 50 160 252 265"}, "other_low_spins'_electronic_energies_over_it_kJ_per_mol": {"doublet": {"rev-vdW-DF2": 28.7, "r²SCAN+rVV10": 44.8, "optB88-vdW": 29.3, "RPBE": 33.8}, "sextet": {"rev-vdW-DF2": 36.4, "r²SCAN+rVV10": 19.5, "optB88-vdW": 36.4, "RPBE": 23.0}}}]}, "notes_on_the_results": {"doubts": ["ωB97M-V's energy of RuI3 → RuI2 + I is 31 kJ/mol below CCSD(T)'s 191 (both electronic), so the main value is unsure.", "The DFT code warned of RuI3 in CCSD(T) (reference not lowest), so that method's value is less sure.", "RuI2 has a degenerate ground state, whose spin–orbit lowering (about 12 kJ/mol to first order) is treated only roughly, and may be off by half or more. Every method shares that error."]}, "run_times": ["search over shapes, conformers and spins, with the learned potential OrbMol-v2, 2 runs (3 to 4 atoms): 18 to 43 s each on 4 vCPUs (AMD EPYC).", "rev-vdW-DF2 relaxations and vibrations in plane waves, in the DFT code (4 atoms): 5,558 s on 8 vCPUs (AMD EPYC).", "single points in four functionals in plane waves, in the DFT code, 6 runs (1 to 4 atoms): 95 to 347 s each on 8 vCPUs (AMD EPYC).", "PBE0-D3(BJ) relaxations and vibrations, in the DFT code, 3 runs (1 to 4 atoms): 8 to 10,542 s each on 4 vCPUs (AMD EPYC).", "single points in four functionals, with PBE0's charges and bond orders, in the DFT code, 6 runs (1 to 4 atoms): 8 to 1,150 s each on 4 vCPUs (AMD EPYC).", "survey of the ways to fall apart, with the learned potential OrbMol-v2 (4 atoms): 17 s on 4 vCPUs (AMD EPYC).", "PBE0 single points without and with spin–orbit coupling, in the DFT code, 3 runs (1 to 4 atoms): 5 to 210 s each on 4 vCPUs (AMD EPYC).", "CCSD(T) in a triple-zeta basis, and MP2 in a quadruple-zeta one, in the DFT code, 2 runs (4 atoms): 1,820 to 4,084 s each on 16 vCPUs (AMD EPYC, Intel Xeon).", "CCSD(T) in a triple-zeta basis, and MP2 in a quadruple-zeta one, in the DFT code (3 atoms): 316 s on 8 vCPUs (AMD EPYC).", "CCSD(T) in a triple-zeta basis, and MP2 in a quadruple-zeta one, in the DFT code (1 atoms): 5 s on 4 vCPUs (AMD EPYC)."]}